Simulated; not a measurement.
{"material": "amorphous Ti₀.₇Si₀.₃O₂ on GaN", "family": "amorphous insulators on GaN and silicon carbide", "design": {"channel": "GaN", "host": "Ti", "guest": "Si", "share": 0.3, "nitrogen": 0}, "what": "one periodic stack of amorphous Ti₀.₇Si₀.₃O₂ and GaN(0001), with two interfaces", "formula": "Ga120Ti26H18N120O83Si11", "method": "Quenched from the melt with the learned potential PET-MAD, and partly relaxed in r²SCAN with the channel's inner planes held. The barriers use this stack's line-up, HSE06 edges for the channel, and dielectric-dependent PBE0 edges for the vibrating glass. The channel is two mirrored halves, whose backs are capped with hydrogen and face each other across a gap.", "check_against_measurements": {"summary": "Barriers for holes were compared with 18 photoemission values from three groups, mostly of simple oxides on GaN. A change of insulator within one group's values was 0.63 eV off, against 1.03 eV for predicting no change, but among the metal oxides alone it was hardly better than predicting no change. Barriers for electrons failed the same check (1.6 eV off, no better than no change), and oxynitrides, the interface's own dipole and the other properties are unchecked.", "properties": {"barrier for holes": {"bar": "missed, with an error in a change of 0.63 eV, where 0.5 was allowed and predicting no change gives 1.03", "least_change_taken_as_resolved": "0.65 eV"}}, "failed": {"barrier for electrons": "an error in a change of 1.63 eV, against a bar of 0.50 and 1.60 for predicting no change"}}, "known_limit": "Against 12 measured cases on GaN and SiC, ten of this method's conduction edges were within about 0.8 eV, as often high as low. MgO's was about 3 eV too low, and that of an oxide of Al and Ti 1.5 eV too high. So a change in the barrier for electrons between insulators was no better than predicting none.", "caveats": ["By our own rule, a cell is partly crystallised if its cations' strongest Bragg peak is over half a perfect crystal's. Glassy ones have 0.15 to 0.4 of it, and some lie between.", "The hybrid's gaps of these glasses can miss those of real films by about 2 eV either way. Silica's is 9.9 eV against a measured 8.9 (Afanas'ev and Stesmans, 2000), and MgO's barriers on GaN are 2.3 eV for holes and 0.1 for electrons, against a measured 1.2 and 2.8 (Supardan and colleagues, 2019)."], "against_photoemission": "This very pair wasn't compared. In the check's TiO₂ on GaN, the insulator's conduction edge over the channel's valence edge is 0.53 eV above one group's measured value, and the barrier for holes is 0.34 eV above one group's measured value. This design may miss by another amount.", "quench_ps": 13.8, "partly_crystallised": false, "strongest_bragg_peak_of_the_cations": 0.234, "barriers_ev": {"electrons": 1.272, "holes": 1.476}, "r2scan_gap_at_one_k_point_ev": 2.016, "largest_force_left_ev_angstrom": 0.13, "structure_from_learned_potential": {"lattice_angstrom": [[9.567, 5.524, 0.0], [-9.567, 5.524, 0.0], [0.0, 0.0, 47.327]], "sites_fractional": [["Ga", 0.0003, 0.499, 0.5923], ["Ga", 0.17, 0.8324, 0.5915], ["Ga", 0.9993, 0.0002, 0.5919], ["Ga", 0.1679, 0.3376, 0.5914], ["Ga", 0.3366, 0.6663, 0.5901], ["Ga", 0.3312, 0.1667, 0.5929], ["Ga", 0.503, 0.4961, 0.594], ["Ga", 0.6715, 0.8328, 0.5923], ["Ga", 0.5025, 0.9995, 0.5926], ["Ga", 0.6642, 0.3276, 0.5901], ["Ga", 0.8329, 0.6631, 0.5936], ["Ga", 0.834, 0.1621, 0.593], ["N", 0.1682, 0.6661, 0.5782], ["N", 0.3341, 0.0016, 0.5796], ["N", 0.1662, 0.1682, 0.5797], ["N", 0.3402, 0.5018, 0.5787], ["N", 0.5037, 0.8321, 0.5789], ["N", 0.4962, 0.3293, 0.578], ["N", 0.6679, 0.6631, 0.5798], ["N", 0.8358, 0.9985, 0.5776], ["N", 0.6684, 0.1612, 0.5786], ["N", 0.8332, 0.4968, 0.5792], ["N", 0.0022, 0.8331, 0.5801], ["N", 0.9975, 0.3317, 0.579], ["Ga", 0.1666, 0.6664, 0.5373], ["Ga", 0.3339, 0.0009, 0.5381], ["Ga", 0.1667, 0.1669, 0.538], ["Ga", 0.3351, 0.5003, 0.5377], ["Ga", 0.5012, 0.8335, 0.5378], ["Ga", 0.4989, 0.3331, 0.5376], ["Ga", 0.6665, 0.6658, 0.5385], ["Ga", 0.8336, 0.0001, 0.5374], ["Ga", 0.6672, 0.1654, 0.5377], ["Ga", 0.8336, 0.4998, 0.5379], ["Ga", 0.9999, 0.8332, 0.5382], ["Ga", 0.999, 0.3327, 0.538], ["N", 0.0, 0.5, 0.5244], ["N", 0.1667, 0.8333, 0.5244], ["N", 0.0, 0.0, 0.5244], ["N", 0.1667, 0.3333, 0.5244], ["N", 0.3333, 0.6667, 0.5244], ["N", 0.3333, 0.1667, 0.5244], ["N", 0.5, 0.5, 0.5244], ["N", 0.6667, 0.8333, 0.5244], ["N", 0.5, 0.0, 0.5244], ["N", 0.6667, 0.3333, 0.5244], ["N", 0.8333, 0.6667, 0.5244], ["N", 0.8333, 0.1667, 0.5244], ["Ga", 0.0, 0.5, 0.4831], ["Ga", 0.1667, 0.8333, 0.4831], ["Ga", 0.0, 0.0, 0.4831], ["Ga", 0.1667, 0.3333, 0.4831], ["Ga", 0.3333, 0.6667, 0.4831], ["Ga", 0.3333, 0.1667, 0.4831], ["Ga", 0.5, 0.5, 0.4831], ["Ga", 0.6667, 0.8333, 0.4831], ["Ga", 0.5, 0.0, 0.4831], ["Ga", 0.6667, 0.3333, 0.4831], ["Ga", 0.8333, 0.6667, 0.4831], ["Ga", 0.8333, 0.1667, 0.4831], ["N", 0.1667, 0.6667, 0.4696], ["N", 0.3333, 1.0, 0.4696], ["N", 0.1667, 0.1667, 0.4696], ["N", 0.3333, 0.5, 0.4696], ["N", 0.5, 0.8333, 0.4696], ["N", 0.5, 0.3333, 0.4696], ["N", 0.6667, 0.6667, 0.4696], ["N", 0.8333, 1.0, 0.4696], ["N", 0.6667, 0.1667, 0.4696], ["N", 0.8333, 0.5, 0.4696], ["N", 0.0, 0.8333, 0.4696], ["N", 1.0, 0.3333, 0.4696], ["Ga", 0.1667, 0.6667, 0.4282], ["Ga", 0.3333, 1.0, 0.4282], ["Ga", 0.1667, 0.1667, 0.4282], ["Ga", 0.3333, 0.5, 0.4282], ["Ga", 0.5, 0.8333, 0.4282], ["Ga", 0.5, 0.3333, 0.4282], ["Ga", 0.6667, 0.6667, 0.4282], ["Ga", 0.8333, 1.0, 0.4282], ["Ga", 0.6667, 0.1667, 0.4282], ["Ga", 0.8333, 0.5, 0.4282], ["Ga", 0.0, 0.8333, 0.4282], ["Ga", 1.0, 0.3333, 0.4282], ["N", 0.0, 0.5, 0.4147], ["N", 0.1667, 0.8333, 0.4147], ["N", 0.0, 0.0, 0.4147], ["N", 0.1667, 0.3333, 0.4147], ["N", 0.3333, 0.6667, 0.4147], ["N", 0.3333, 0.1667, 0.4147], ["N", 0.5, 0.5, 0.4147], ["N", 0.6667, 0.8333, 0.4147], ["N", 0.5, 0.0, 0.4147], ["N", 0.6667, 0.3333, 0.4147], ["N", 0.8333, 0.6667, 0.4147], ["N", 0.8333, 0.1667, 0.4147], ["Ga", 0.0, 0.5, 0.3733], ["Ga", 0.1667, 0.8333, 0.3733], ["Ga", 0.0, 0.0, 0.3733], ["Ga", 0.1667, 0.3333, 0.3733], ["Ga", 0.3333, 0.6667, 0.3733], ["Ga", 0.3333, 0.1667, 0.3733], ["Ga", 0.5, 0.5, 0.3733], ["Ga", 0.6667, 0.8333, 0.3733], ["Ga", 0.5, 0.0, 0.3733], ["Ga", 0.6667, 0.3333, 0.3733], ["Ga", 0.8333, 0.6667, 0.3733], ["Ga", 0.8333, 0.1667, 0.3733], ["N", 0.1667, 0.6667, 0.3598], ["N", 0.3333, 1.0, 0.3598], ["N", 0.1667, 0.1667, 0.3598], ["N", 0.3333, 0.5, 0.3598], ["N", 0.5, 0.8333, 0.3598], ["N", 0.5, 0.3333, 0.3598], ["N", 0.6667, 0.6667, 0.3598], ["N", 0.8333, 1.0, 0.3598], ["N", 0.6667, 0.1667, 0.3598], ["N", 0.8333, 0.5, 0.3598], ["N", 0.0, 0.8333, 0.3598], ["N", 1.0, 0.3333, 0.3598], ["H", 0.3333, 1.0, 0.3383], ["H", 0.1667, 0.1667, 0.3383], ["H", 0.3333, 0.5, 0.3383], ["H", 0.5, 0.8333, 0.3383], ["H", 0.6667, 0.6667, 0.3383], ["H", 0.6667, 0.1667, 0.3383], ["H", 0.8333, 0.5, 0.3383], ["H", 0.0, 0.8333, 0.3383], ["H", 1.0, 0.3333, 0.3383], ["Ga", 0.0043, 0.5034, 0.9987], ["Ga", 0.1748, 0.8395, 0.0004], ["Ga", 0.0045, 0.0094, 0.0006], ["Ga", 0.1745, 0.3429, 0.0016], ["Ga", 0.335, 0.6696, 1.0], ["Ga", 0.3312, 0.1711, 0.9995], ["Ga", 0.5063, 0.5062, 0.0027], ["Ga", 0.6681, 0.839, 0.9996], ["Ga", 0.5032, 0.0088, 0.0006], ["Ga", 0.6683, 0.3394, 0.0007], ["Ga", 0.8391, 0.681, 0.9973], ["Ga", 0.8336, 0.1714, 0.999], ["N", 0.1684, 0.6684, 0.0136], ["N", 0.3378, 0.0086, 0.0139], ["N", 0.1676, 0.1734, 0.0147], ["N", 0.3396, 0.5089, 0.0149], ["N", 0.5012, 0.839, 0.0129], ["N", 0.4996, 0.3354, 0.0138], ["N", 0.6729, 0.6749, 0.014], ["N", 0.8346, 0.0065, 0.0136], ["N", 0.6695, 0.1727, 0.0141], ["N", 0.8376, 0.51, 0.0112], ["N", 0.0085, 0.8419, 0.0129], ["N", 0.0022, 0.3358, 0.0133], ["Ga", 0.1668, 0.6664, 0.0547], ["Ga", 0.334, 0.0013, 0.0548], ["Ga", 0.1667, 0.1672, 0.0552], ["Ga", 0.334, 0.5013, 0.0555], ["Ga", 0.5003, 0.8338, 0.0545], ["Ga", 0.4994, 0.3327, 0.055], ["Ga", 0.6686, 0.6685, 0.0548], ["Ga", 0.8335, 0.0012, 0.0546], ["Ga", 0.6674, 0.1672, 0.0549], ["Ga", 0.8346, 0.5023, 0.0537], ["Ga", 0.0011, 0.8342, 0.0543], ["Ga", 0.9999, 0.3332, 0.0545], ["N", 0.0, 0.5, 0.0684], ["N", 0.1667, 0.8333, 0.0684], ["N", 0.0, 0.0, 0.0684], ["N", 0.1667, 0.3333, 0.0684], ["N", 0.3333, 0.6667, 0.0684], ["N", 0.3333, 0.1667, 0.0684], ["N", 0.5, 0.5, 0.0684], ["N", 0.6667, 0.8333, 0.0684], ["N", 0.5, 0.0, 0.0684], ["N", 0.6667, 0.3333, 0.0684], ["N", 0.8333, 0.6667, 0.0684], ["N", 0.8333, 0.1667, 0.0684], ["Ga", 0.0, 0.5, 0.1098], ["Ga", 0.1667, 0.8333, 0.1098], ["Ga", 0.0, 0.0, 0.1098], ["Ga", 0.1667, 0.3333, 0.1098], ["Ga", 0.3333, 0.6667, 0.1098], ["Ga", 0.3333, 0.1667, 0.1098], ["Ga", 0.5, 0.5, 0.1098], ["Ga", 0.6667, 0.8333, 0.1098], ["Ga", 0.5, 0.0, 0.1098], ["Ga", 0.6667, 0.3333, 0.1098], ["Ga", 0.8333, 0.6667, 0.1098], ["Ga", 0.8333, 0.1667, 0.1098], ["N", 0.1667, 0.6667, 0.1233], ["N", 0.3333, 1.0, 0.1233], ["N", 0.1667, 0.1667, 0.1233], ["N", 0.3333, 0.5, 0.1233], ["N", 0.5, 0.8333, 0.1233], ["N", 0.5, 0.3333, 0.1233], ["N", 0.6667, 0.6667, 0.1233], ["N", 0.8333, 1.0, 0.1233], ["N", 0.6667, 0.1667, 0.1233], ["N", 0.8333, 0.5, 0.1233], ["N", 0.0, 0.8333, 0.1233], ["N", 1.0, 0.3333, 0.1233], ["Ga", 0.1667, 0.6667, 0.1646], ["Ga", 0.3333, 1.0, 0.1646], ["Ga", 0.1667, 0.1667, 0.1646], ["Ga", 0.3333, 0.5, 0.1646], ["Ga", 0.5, 0.8333, 0.1646], ["Ga", 0.5, 0.3333, 0.1646], ["Ga", 0.6667, 0.6667, 0.1646], ["Ga", 0.8333, 1.0, 0.1646], ["Ga", 0.6667, 0.1667, 0.1646], ["Ga", 0.8333, 0.5, 0.1646], ["Ga", 0.0, 0.8333, 0.1646], ["Ga", 1.0, 0.3333, 0.1646], ["N", 0.0, 0.5, 0.1782], ["N", 0.1667, 0.8333, 0.1782], ["N", 0.0, 0.0, 0.1782], ["N", 0.1667, 0.3333, 0.1782], ["N", 0.3333, 0.6667, 0.1782], ["N", 0.3333, 0.1667, 0.1782], ["N", 0.5, 0.5, 0.1782], ["N", 0.6667, 0.8333, 0.1782], ["N", 0.5, 0.0, 0.1782], ["N", 0.6667, 0.3333, 0.1782], ["N", 0.8333, 0.6667, 0.1782], ["N", 0.8333, 0.1667, 0.1782], ["Ga", 0.0, 0.5, 0.2195], ["Ga", 0.1667, 0.8333, 0.2195], ["Ga", 0.0, 0.0, 0.2195], ["Ga", 0.1667, 0.3333, 0.2195], ["Ga", 0.3333, 0.6667, 0.2195], ["Ga", 0.3333, 0.1667, 0.2195], ["Ga", 0.5, 0.5, 0.2195], ["Ga", 0.6667, 0.8333, 0.2195], ["Ga", 0.5, 0.0, 0.2195], ["Ga", 0.6667, 0.3333, 0.2195], ["Ga", 0.8333, 0.6667, 0.2195], ["Ga", 0.8333, 0.1667, 0.2195], ["N", 0.1667, 0.6667, 0.233], ["N", 0.3333, 1.0, 0.233], ["N", 0.1667, 0.1667, 0.233], ["N", 0.3333, 0.5, 0.233], ["N", 0.5, 0.8333, 0.233], ["N", 0.5, 0.3333, 0.233], ["N", 0.6667, 0.6667, 0.233], ["N", 0.8333, 1.0, 0.233], ["N", 0.6667, 0.1667, 0.233], ["N", 0.8333, 0.5, 0.233], ["N", 0.0, 0.8333, 0.233], ["N", 1.0, 0.3333, 0.233], ["H", 0.3333, 1.0, 0.2546], ["H", 0.1667, 0.1667, 0.2546], ["H", 0.3333, 0.5, 0.2546], ["H", 0.5, 0.8333, 0.2546], ["H", 0.6667, 0.6667, 0.2546], ["H", 0.6667, 0.1667, 0.2546], ["H", 0.8333, 0.5, 0.2546], ["H", 0.0, 0.8333, 0.2546], ["H", 1.0, 0.3333, 0.2546], ["O", 0.4649, 0.951, 0.6298], ["Ti", 0.0877, 0.3348, 0.7022], ["O", 0.9052, 0.2734, 0.864], ["O", 0.6776, 0.7857, 0.8076], ["O", 0.2798, 0.2016, 0.7664], ["O", 0.151, 0.3419, 0.8426], ["O", 0.8205, 0.3177, 0.7793], ["O", 0.8634, 0.6511, 0.6311], ["O", 0.3488, 0.3508, 0.8107], ["O", 0.3333, 0.8144, 0.6779], ["O", 0.1576, 0.2651, 0.7271], ["O", 0.9091, 0.7019, 0.8345], ["O", 0.6532, 0.5723, 0.833], ["Ti", 0.7805, 0.6063, 0.865], ["O", 0.7896, 0.5724, 0.7793], ["Ti", 0.1738, 0.1916, 0.939], ["O", 0.0479, 0.2567, 0.9249], ["O", 0.7125, 0.8497, 0.6297], ["Ti", 0.4701, 0.9295, 0.712], ["O", 0.1817, 0.5059, 0.6771], ["O", 0.2763, 0.1513, 0.9624], ["Ti", 0.3697, 0.8355, 0.9442], ["O", 0.4423, 0.7259, 0.7752], ["O", 0.5127, 0.0139, 0.9603], ["Ti", 0.1526, 0.0958, 0.6602], ["Ti", 0.2953, 0.5756, 0.7585], ["Ti", 0.5042, 0.3096, 0.6471], ["O", 0.9765, 0.0769, 0.865], ["O", 0.1879, 0.8189, 0.6322], ["O", 0.8577, 0.7438, 0.9605], ["O", 0.5309, 0.8022, 0.865], ["Ti", 0.3928, 0.8388, 0.8781], ["Si", 0.8807, 0.3775, 0.8836], ["O", 0.9546, 0.8759, 0.7895], ["Si", 0.3745, 0.2374, 0.795], ["O", 0.1224, 0.0539, 0.9113], ["O", 0.3507, 0.7391, 0.7269], ["Ti", 0.3866, 0.5093, 0.9435], ["O", 0.8339, 0.4677, 0.8651], ["Si", 0.1154, 0.9145, 0.7046], ["O", 0.8328, 0.9833, 0.6776], ["Ti", 0.3135, 0.0671, 0.8507], ["O", 0.6661, 0.3452, 0.7334], ["Si", 0.2727, 0.4367, 0.82], ["O", 0.7164, 0.7476, 0.8712], ["O", 0.1649, 0.8128, 0.718], ["Ti", 0.5821, 0.6914, 0.8397], ["Ti", 0.0019, 0.9484, 0.8854], ["O", 0.2249, 0.37, 0.9636], ["Ti", 0.8353, 0.1638, 0.7858], ["O", 0.214, 0.4792, 0.7916], ["Ti", 0.625, 0.7992, 0.9012], ["O", 0.8354, 0.1299, 0.6308], ["O", 0.3432, 0.3475, 0.9195], ["Ti", 0.7614, 0.0502, 0.7043], ["O", 0.5194, 0.5199, 0.9639], ["O", 0.2356, 0.0621, 0.6904], ["O", 0.6271, 0.4787, 0.8892], ["O", 0.5612, 0.2875, 0.6815], ["Si", 0.3348, 0.825, 0.6443], ["O", 0.3625, 0.6739, 0.9595], ["O", 0.5002, 0.6367, 0.9139], ["O", 0.5143, 0.4638, 0.6318], ["Ti", 0.8155, 0.7065, 0.8053], ["Ti", 0.6343, 0.1881, 0.94], ["O", 0.1376, 0.9569, 0.8612], ["Si", 0.3075, 0.3091, 0.7409], ["O", 0.6127, 0.0241, 0.6853], ["O", 0.4246, 0.9936, 0.8612], ["O", 0.1851, 0.3913, 0.628], ["O", 0.6443, 0.3175, 0.9622], ["O", 0.0241, 0.4943, 0.9005], ["Ti", 0.7089, 0.3895, 0.7707], ["O", 0.2367, 0.8354, 0.9644], ["O", 0.0385, 0.5247, 0.6312], ["Ti", 0.0081, 0.704, 0.6539], ["O", 0.7943, 0.2897, 0.9118], ["Ti", 0.9566, 0.3377, 0.9375], ["O", 0.6154, 0.2765, 0.6265], ["O", 0.4627, 0.0846, 0.7215], ["O", 0.9917, 0.012, 0.6321], ["O", 0.1247, 0.2262, 0.6733], ["Ti", 0.1826, 0.6593, 0.7061], ["Si", 0.8342, 0.9928, 0.6433], ["O", 0.9265, 0.1645, 0.817], ["O", 0.7462, 0.8157, 0.7526], ["O", 0.6976, 0.861, 0.9613], ["Si", 0.9934, 0.2124, 0.8482], ["O", 0.387, 0.2374, 0.8663], ["Si", 0.5277, 0.2522, 0.7146], ["O", 0.3952, 0.5774, 0.8342], ["O", 0.5162, 0.8886, 0.9119], ["O", 0.3216, 0.0963, 0.8128], ["O", 0.9558, 0.7363, 0.889], ["O", 0.9842, 0.0212, 0.9612], ["Ti", 0.0939, 0.6835, 0.89], ["O", 0.4162, 0.3044, 0.7196], ["O", 0.0289, 0.8606, 0.6739], ["O", 0.6608, 0.0162, 0.7886], ["Ti", 0.4765, 0.3223, 0.8986], ["O", 0.8143, 0.1985, 0.9603], ["O", 0.3111, 0.1696, 0.6339], ["Ti", 0.9277, 0.9436, 0.7577], ["O", 0.621, 0.9434, 0.7328], ["O", 0.9022, 0.099, 0.7573], ["Si", 0.1702, 0.5107, 0.6432], ["O", 0.0197, 0.6119, 0.6829], ["O", 0.0265, 0.4854, 0.9608], ["Si", 0.8433, 0.8756, 0.9496], ["O", 0.2113, 0.7141, 0.8617], ["O", 0.5177, 0.1937, 0.9138], ["O", 0.3115, 0.6688, 0.6318], ["O", 0.8266, 0.8857, 0.9152], ["O", 0.9031, 0.2372, 0.7034], ["O", 0.256, 0.7945, 0.9108], ["O", 0.1349, 0.5031, 0.7294], ["Ti", 0.6231, 0.8509, 0.7733], ["O", 0.5371, 0.3013, 0.7866], ["O", 0.0247, 0.9446, 0.7268], ["O", 0.3739, 0.4755, 0.7482]]}, "structure_after_r2scan": {"lattice_angstrom": [[9.567, 5.524, 0.0], [-9.567, 5.524, 0.0], [0.0, 0.0, 47.327]], "sites_fractional": [["Ga", 0.9984, 0.4975, 0.5924], ["Ga", 0.1679, 0.8307, 0.5915], ["Ga", 0.9962, 0.9984, 0.5925], ["Ga", 0.1658, 0.336, 0.5917], ["Ga", 0.3344, 0.6643, 0.5903], ["Ga", 0.3281, 0.1642, 0.5933], ["Ga", 0.5006, 0.4947, 0.5944], ["Ga", 0.6686, 0.8308, 0.5927], ["Ga", 0.5001, 0.9974, 0.593], ["Ga", 0.6622, 0.326, 0.5906], ["Ga", 0.8305, 0.6608, 0.5939], ["Ga", 0.8315, 0.1606, 0.5936], ["N", 0.1666, 0.6644, 0.5783], ["N", 0.3323, 0.0002, 0.5797], ["N", 0.1636, 0.1663, 0.58], ["N", 0.3376, 0.5001, 0.5789], ["N", 0.5011, 0.8304, 0.5791], ["N", 0.494, 0.3276, 0.5784], ["N", 0.666, 0.6617, 0.5801], ["N", 0.8334, 0.9971, 0.5779], ["N", 0.666, 0.1596, 0.579], ["N", 0.8314, 0.4951, 0.5793], ["N", 0.0001, 0.8316, 0.5805], ["N", 0.9955, 0.3301, 0.5792], ["Ga", 0.1664, 0.6662, 0.5373], ["Ga", 0.3338, 0.0009, 0.5381], ["Ga", 0.1664, 0.1666, 0.5382], ["Ga", 0.3349, 0.5001, 0.5378], ["Ga", 0.5009, 0.8334, 0.5379], ["Ga", 0.4987, 0.3329, 0.5378], ["Ga", 0.6663, 0.6657, 0.5386], ["Ga", 0.8333, 0.0, 0.5376], ["Ga", 0.667, 0.1653, 0.538], ["Ga", 0.8333, 0.4996, 0.538], ["Ga", 0.9995, 0.8331, 0.5384], ["Ga", 0.9986, 0.3325, 0.5381], ["N", 0.0, 0.5, 0.5244], ["N", 0.1667, 0.8333, 0.5244], ["N", 0.0, 0.0, 0.5244], ["N", 0.1667, 0.3333, 0.5244], ["N", 0.3333, 0.6667, 0.5244], ["N", 0.3333, 0.1667, 0.5244], ["N", 0.5, 0.5, 0.5244], ["N", 0.6667, 0.8333, 0.5244], ["N", 0.5, 0.0, 0.5244], ["N", 0.6667, 0.3333, 0.5244], ["N", 0.8333, 0.6667, 0.5244], ["N", 0.8333, 0.1667, 0.5244], ["Ga", 0.0, 0.5, 0.4831], ["Ga", 0.1667, 0.8333, 0.4831], ["Ga", 0.0, 0.0, 0.4831], ["Ga", 0.1667, 0.3333, 0.4831], ["Ga", 0.3333, 0.6667, 0.4831], ["Ga", 0.3333, 0.1667, 0.4831], ["Ga", 0.5, 0.5, 0.4831], ["Ga", 0.6667, 0.8333, 0.4831], ["Ga", 0.5, 0.0, 0.4831], ["Ga", 0.6667, 0.3333, 0.4831], ["Ga", 0.8333, 0.6667, 0.4831], ["Ga", 0.8333, 0.1667, 0.4831], ["N", 0.1667, 0.6667, 0.4696], ["N", 0.3333, 1.0, 0.4696], ["N", 0.1667, 0.1667, 0.4696], ["N", 0.3333, 0.5, 0.4696], ["N", 0.5, 0.8333, 0.4696], ["N", 0.5, 0.3333, 0.4696], ["N", 0.6667, 0.6667, 0.4696], ["N", 0.8333, 1.0, 0.4696], ["N", 0.6667, 0.1667, 0.4696], ["N", 0.8333, 0.5, 0.4696], ["N", 0.0, 0.8333, 0.4696], ["N", 1.0, 0.3333, 0.4696], ["Ga", 0.1667, 0.6667, 0.4282], ["Ga", 0.3333, 1.0, 0.4282], ["Ga", 0.1667, 0.1667, 0.4282], ["Ga", 0.3333, 0.5, 0.4282], ["Ga", 0.5, 0.8333, 0.4282], ["Ga", 0.5, 0.3333, 0.4282], ["Ga", 0.6667, 0.6667, 0.4282], ["Ga", 0.8333, 1.0, 0.4282], ["Ga", 0.6667, 0.1667, 0.4282], ["Ga", 0.8333, 0.5, 0.4282], ["Ga", 0.0, 0.8333, 0.4282], ["Ga", 1.0, 0.3333, 0.4282], ["N", 0.0, 0.5, 0.4147], ["N", 0.1667, 0.8333, 0.4147], ["N", 0.0, 0.0, 0.4147], ["N", 0.1667, 0.3333, 0.4147], ["N", 0.3333, 0.6667, 0.4147], ["N", 0.3333, 0.1667, 0.4147], ["N", 0.5, 0.5, 0.4147], ["N", 0.6667, 0.8333, 0.4147], ["N", 0.5, 0.0, 0.4147], ["N", 0.6667, 0.3333, 0.4147], ["N", 0.8333, 0.6667, 0.4147], ["N", 0.8333, 0.1667, 0.4147], ["Ga", 0.0, 0.5, 0.3733], ["Ga", 0.1667, 0.8333, 0.3733], ["Ga", 0.0, 0.0, 0.3733], ["Ga", 0.1667, 0.3333, 0.3733], ["Ga", 0.3333, 0.6667, 0.3733], ["Ga", 0.3333, 0.1667, 0.3733], ["Ga", 0.5, 0.5, 0.3733], ["Ga", 0.6667, 0.8333, 0.3733], ["Ga", 0.5, 0.0, 0.3733], ["Ga", 0.6667, 0.3333, 0.3733], ["Ga", 0.8333, 0.6667, 0.3733], ["Ga", 0.8333, 0.1667, 0.3733], ["N", 0.1667, 0.6667, 0.3598], ["N", 0.3333, 1.0, 0.3598], ["N", 0.1667, 0.1667, 0.3598], ["N", 0.3333, 0.5, 0.3598], ["N", 0.5, 0.8333, 0.3598], ["N", 0.5, 0.3333, 0.3598], ["N", 0.6667, 0.6667, 0.3598], ["N", 0.8333, 1.0, 0.3598], ["N", 0.6667, 0.1667, 0.3598], ["N", 0.8333, 0.5, 0.3598], ["N", 0.0, 0.8333, 0.3598], ["N", 1.0, 0.3333, 0.3598], ["H", 0.3333, 1.0, 0.3383], ["H", 0.1667, 0.1667, 0.3383], ["H", 0.3333, 0.5, 0.3383], ["H", 0.5, 0.8333, 0.3383], ["H", 0.6667, 0.6667, 0.3383], ["H", 0.6667, 0.1667, 0.3383], ["H", 0.8333, 0.5, 0.3383], ["H", 0.0, 0.8333, 0.3383], ["H", 1.0, 0.3333, 0.3383], ["Ga", 0.0023, 0.5003, 0.9991], ["Ga", 0.1724, 0.8366, 0.0003], ["Ga", 0.0017, 0.0058, 0.0006], ["Ga", 0.1723, 0.3395, 0.0016], ["Ga", 0.3334, 0.6669, 1.0], ["Ga", 0.3287, 0.1678, 0.9997], ["Ga", 0.5042, 0.504, 0.0029], ["Ga", 0.6665, 0.8365, 0.0001], ["Ga", 0.5007, 0.0044, 0.0001], ["Ga", 0.6652, 0.3354, 0.0008], ["Ga", 0.8365, 0.6775, 0.9976], ["Ga", 0.8309, 0.1687, 0.9993], ["N", 0.167, 0.666, 0.0136], ["N", 0.3362, 0.0055, 0.0137], ["N", 0.1651, 0.1701, 0.0147], ["N", 0.3375, 0.5062, 0.0149], ["N", 0.4993, 0.836, 0.013], ["N", 0.4975, 0.3329, 0.0139], ["N", 0.671, 0.6722, 0.0142], ["N", 0.8332, 0.0043, 0.0138], ["N", 0.6666, 0.1691, 0.0141], ["N", 0.8351, 0.5066, 0.0113], ["N", 0.0063, 0.839, 0.0129], ["N", 0.0003, 0.3329, 0.0134], ["Ga", 0.1667, 0.6662, 0.0546], ["Ga", 0.3339, 0.001, 0.0547], ["Ga", 0.1662, 0.1668, 0.0552], ["Ga", 0.3336, 0.5011, 0.0555], ["Ga", 0.5, 0.8336, 0.0545], ["Ga", 0.4991, 0.3324, 0.055], ["Ga", 0.6682, 0.6681, 0.0549], ["Ga", 0.8334, 0.0011, 0.0546], ["Ga", 0.6667, 0.1665, 0.0549], ["Ga", 0.8341, 0.5018, 0.0538], ["Ga", 0.0009, 0.834, 0.0543], ["Ga", 0.9996, 0.3327, 0.0545], ["N", 0.0, 0.5, 0.0684], ["N", 0.1667, 0.8333, 0.0684], ["N", 0.0, 0.0, 0.0684], ["N", 0.1667, 0.3333, 0.0684], ["N", 0.3333, 0.6667, 0.0684], ["N", 0.3333, 0.1667, 0.0684], ["N", 0.5, 0.5, 0.0684], ["N", 0.6667, 0.8333, 0.0684], ["N", 0.5, 0.0, 0.0684], ["N", 0.6667, 0.3333, 0.0684], ["N", 0.8333, 0.6667, 0.0684], ["N", 0.8333, 0.1667, 0.0684], ["Ga", 0.0, 0.5, 0.1098], ["Ga", 0.1667, 0.8333, 0.1098], ["Ga", 0.0, 0.0, 0.1098], ["Ga", 0.1667, 0.3333, 0.1098], ["Ga", 0.3333, 0.6667, 0.1098], ["Ga", 0.3333, 0.1667, 0.1098], ["Ga", 0.5, 0.5, 0.1098], ["Ga", 0.6667, 0.8333, 0.1098], ["Ga", 0.5, 0.0, 0.1098], ["Ga", 0.6667, 0.3333, 0.1098], ["Ga", 0.8333, 0.6667, 0.1098], ["Ga", 0.8333, 0.1667, 0.1098], ["N", 0.1667, 0.6667, 0.1233], ["N", 0.3333, 1.0, 0.1233], ["N", 0.1667, 0.1667, 0.1233], ["N", 0.3333, 0.5, 0.1233], ["N", 0.5, 0.8333, 0.1233], ["N", 0.5, 0.3333, 0.1233], ["N", 0.6667, 0.6667, 0.1233], ["N", 0.8333, 1.0, 0.1233], ["N", 0.6667, 0.1667, 0.1233], ["N", 0.8333, 0.5, 0.1233], ["N", 0.0, 0.8333, 0.1233], ["N", 1.0, 0.3333, 0.1233], ["Ga", 0.1667, 0.6667, 0.1646], ["Ga", 0.3333, 1.0, 0.1646], ["Ga", 0.1667, 0.1667, 0.1646], ["Ga", 0.3333, 0.5, 0.1646], ["Ga", 0.5, 0.8333, 0.1646], ["Ga", 0.5, 0.3333, 0.1646], ["Ga", 0.6667, 0.6667, 0.1646], ["Ga", 0.8333, 1.0, 0.1646], ["Ga", 0.6667, 0.1667, 0.1646], ["Ga", 0.8333, 0.5, 0.1646], ["Ga", 0.0, 0.8333, 0.1646], ["Ga", 1.0, 0.3333, 0.1646], ["N", 0.0, 0.5, 0.1782], ["N", 0.1667, 0.8333, 0.1782], ["N", 0.0, 0.0, 0.1782], ["N", 0.1667, 0.3333, 0.1782], ["N", 0.3333, 0.6667, 0.1782], ["N", 0.3333, 0.1667, 0.1782], ["N", 0.5, 0.5, 0.1782], ["N", 0.6667, 0.8333, 0.1782], ["N", 0.5, 0.0, 0.1782], ["N", 0.6667, 0.3333, 0.1782], ["N", 0.8333, 0.6667, 0.1782], ["N", 0.8333, 0.1667, 0.1782], ["Ga", 0.0, 0.5, 0.2195], ["Ga", 0.1667, 0.8333, 0.2195], ["Ga", 0.0, 0.0, 0.2195], ["Ga", 0.1667, 0.3333, 0.2195], ["Ga", 0.3333, 0.6667, 0.2195], ["Ga", 0.3333, 0.1667, 0.2195], ["Ga", 0.5, 0.5, 0.2195], ["Ga", 0.6667, 0.8333, 0.2195], ["Ga", 0.5, 0.0, 0.2195], ["Ga", 0.6667, 0.3333, 0.2195], ["Ga", 0.8333, 0.6667, 0.2195], ["Ga", 0.8333, 0.1667, 0.2195], ["N", 0.1667, 0.6667, 0.233], ["N", 0.3333, 1.0, 0.233], ["N", 0.1667, 0.1667, 0.233], ["N", 0.3333, 0.5, 0.233], ["N", 0.5, 0.8333, 0.233], ["N", 0.5, 0.3333, 0.233], ["N", 0.6667, 0.6667, 0.233], ["N", 0.8333, 1.0, 0.233], ["N", 0.6667, 0.1667, 0.233], ["N", 0.8333, 0.5, 0.233], ["N", 0.0, 0.8333, 0.233], ["N", 1.0, 0.3333, 0.233], ["H", 0.3333, 1.0, 0.2546], ["H", 0.1667, 0.1667, 0.2546], ["H", 0.3333, 0.5, 0.2546], ["H", 0.5, 0.8333, 0.2546], ["H", 0.6667, 0.6667, 0.2546], ["H", 0.6667, 0.1667, 0.2546], ["H", 0.8333, 0.5, 0.2546], ["H", 0.0, 0.8333, 0.2546], ["H", 1.0, 0.3333, 0.2546], ["O", 0.4601, 0.9473, 0.6301], ["Ti", 0.0722, 0.3248, 0.7021], ["O", 0.8836, 0.2589, 0.8628], ["O", 0.65, 0.7585, 0.8069], ["O", 0.2633, 0.1848, 0.7656], ["O", 0.1309, 0.3218, 0.8434], ["O", 0.7938, 0.2882, 0.78], ["O", 0.8525, 0.6418, 0.6316], ["O", 0.3251, 0.3264, 0.8111], ["O", 0.322, 0.8087, 0.6777], ["O", 0.1401, 0.2545, 0.7276], ["O", 0.8921, 0.6905, 0.8341], ["O", 0.6371, 0.5532, 0.8339], ["Ti", 0.77, 0.6016, 0.8661], ["O", 0.7754, 0.5502, 0.7799], ["Ti", 0.1659, 0.1781, 0.9389], ["O", 0.0405, 0.2413, 0.9265], ["O", 0.7026, 0.8478, 0.6303], ["Ti", 0.4525, 0.9209, 0.7121], ["O", 0.1708, 0.4999, 0.6775], ["O", 0.2707, 0.1435, 0.9629], ["Ti", 0.3542, 0.8212, 0.943], ["O", 0.4109, 0.7115, 0.7763], ["O", 0.5057, 0.0033, 0.9599], ["Ti", 0.143, 0.0914, 0.6606], ["Ti", 0.2688, 0.5548, 0.7598], ["Ti", 0.4967, 0.3066, 0.6468], ["O", 0.954, 0.063, 0.8663], ["O", 0.1822, 0.8134, 0.6319], ["O", 0.85, 0.735, 0.9606], ["O", 0.5129, 0.782, 0.8648], ["Ti", 0.3701, 0.8147, 0.8777], ["Si", 0.8805, 0.3672, 0.8847], ["O", 0.9229, 0.8544, 0.7883], ["Si", 0.3551, 0.2178, 0.7945], ["O", 0.1156, 0.0406, 0.9113], ["O", 0.3378, 0.7285, 0.7261], ["Ti", 0.3795, 0.4969, 0.9431], ["O", 0.866, 0.4898, 0.8695], ["Si", 0.0987, 0.9022, 0.7041], ["O", 0.8218, 0.9784, 0.6783], ["Ti", 0.299, 0.0511, 0.8499], ["O", 0.6502, 0.331, 0.7331], ["Si", 0.2511, 0.4139, 0.8204], ["O", 0.7026, 0.7332, 0.8709], ["O", 0.1586, 0.8093, 0.7178], ["Ti", 0.5611, 0.6691, 0.8396], ["Ti", 0.9914, 0.9383, 0.8857], ["O", 0.2214, 0.363, 0.9638], ["Ti", 0.8106, 0.1356, 0.7858], ["O", 0.1904, 0.4573, 0.7926], ["Ti", 0.6126, 0.789, 0.9008], ["O", 0.8291, 0.1286, 0.6316], ["O", 0.3386, 0.3351, 0.9195], ["Ti", 0.7466, 0.0415, 0.7053], ["O", 0.5129, 0.5136, 0.9641], ["O", 0.2138, 0.0601, 0.6929], ["O", 0.6251, 0.4609, 0.8884], ["O", 0.543, 0.2758, 0.6814], ["Si", 0.3286, 0.8208, 0.6441], ["O", 0.3552, 0.6669, 0.9596], ["O", 0.4946, 0.6258, 0.9137], ["O", 0.503, 0.4606, 0.6323], ["Ti", 0.7906, 0.6827, 0.8052], ["Ti", 0.6274, 0.1775, 0.9405], ["O", 0.1217, 0.9498, 0.8596], ["Si", 0.2906, 0.2971, 0.7411], ["O", 0.5989, 0.0174, 0.6862], ["O", 0.4029, 0.9724, 0.8623], ["O", 0.1794, 0.3867, 0.6286], ["O", 0.6368, 0.3069, 0.9625], ["O", 0.0275, 0.4702, 0.902], ["Ti", 0.6896, 0.3682, 0.7705], ["O", 0.2283, 0.8295, 0.964], ["O", 0.0351, 0.5239, 0.6315], ["Ti", 0.0011, 0.6925, 0.6531], ["O", 0.7869, 0.2801, 0.9121], ["Ti", 0.9528, 0.3295, 0.9379], ["O", 0.6139, 0.278, 0.6272], ["O", 0.4422, 0.0749, 0.7219], ["O", 0.9824, 0.0077, 0.6327], ["O", 0.1084, 0.219, 0.6734], ["Ti", 0.1717, 0.6511, 0.7062], ["Si", 0.8258, 0.9901, 0.6439], ["O", 0.9084, 0.1435, 0.8165], ["O", 0.7067, 0.7802, 0.7519], ["O", 0.6933, 0.8556, 0.9618], ["Si", 0.972, 0.1941, 0.848], ["O", 0.3754, 0.2203, 0.8662], ["Si", 0.5099, 0.2419, 0.7145], ["O", 0.3738, 0.5531, 0.835], ["O", 0.4995, 0.8722, 0.9111], ["O", 0.308, 0.0768, 0.8119], ["O", 0.9463, 0.7337, 0.8893], ["O", 0.979, 0.0119, 0.9612], ["Ti", 0.0669, 0.6544, 0.8881], ["O", 0.4037, 0.3, 0.72], ["O", 0.0279, 0.8557, 0.6721], ["O", 0.6378, 0.9902, 0.791], ["Ti", 0.468, 0.3061, 0.8982], ["O", 0.8075, 0.1904, 0.9605], ["O", 0.3044, 0.1637, 0.6345], ["Ti", 0.8889, 0.9079, 0.7557], ["O", 0.6011, 0.9338, 0.7335], ["O", 0.8682, 0.0667, 0.7559], ["Si", 0.1661, 0.5073, 0.6434], ["O", 0.006, 0.6051, 0.6835], ["O", 0.0192, 0.4751, 0.9615], ["Si", 0.8362, 0.8669, 0.9496], ["O", 0.1891, 0.6945, 0.8607], ["O", 0.5073, 0.1806, 0.9141], ["O", 0.3073, 0.6643, 0.6323], ["O", 0.8158, 0.875, 0.9152], ["O", 0.8873, 0.2282, 0.7049], ["O", 0.2342, 0.763, 0.9101], ["O", 0.1201, 0.4928, 0.7299], ["Ti", 0.5931, 0.8284, 0.7726], ["O", 0.5197, 0.2873, 0.7867], ["O", 0.9896, 0.9093, 0.7252], ["O", 0.3556, 0.461, 0.7504]]}, "definitions": "The barrier for holes is the channel's valence edge less the insulator's, and that for electrons is the insulator's conduction edge less the channel's. By our own rule, the glass's valence edge passes over one filled level for every 20 anions, which in oxides usually puts it 0.2 to 0.7 eV under the highest, and with nitrogen can put it further. Its conduction edge passes over up to as many empty levels that are spread over fewer than ten atoms.", "run_times": ["r²SCAN and HSE06 on the channel's crystal (4 atoms): 11 s on 16 vCPUs (Intel Xeon).", "melt, quench and vibrations of the glass with PET-MAD, 6 runs (108 atoms): 1,566 to 6,342 s each on 4 vCPUs (AMD EPYC, Intel Xeon).", "r²SCAN relaxation of the glass in the DFT code, 6 runs (108 atoms): 240 to 844 s each on 16 vCPUs (AMD EPYC, Intel Xeon).", "levels of the glass in the DFT code, once with HSE06 and twice with dielectric-dependent PBE0, 6 runs (108 atoms): 323 to 597 s each on 16 vCPUs (AMD EPYC, Intel Xeon).", "melt and quench of the insulator on the channel with PET-MAD, 10 runs (288 atoms): 928 to 2,780 s each on 16 vCPUs (AMD EPYC, Intel Xeon).", "r²SCAN relaxation of the stack in the DFT code, 10 runs (378 atoms): 370 to 605 s each on 16 vCPUs (AMD EPYC, Intel Xeon)."]}